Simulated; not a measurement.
{"formula": "EuCu2Ge2", "space_group": "I4/mmm", "property": "relaxed structure and formation energy", "method": {"name": "r²SCAN", "program": "our DFT code", "known_error": "On alloys and other crystals with few anions or none in our tests, it missed measured formation enthalpies by 0.05 eV per atom and volumes by 1.5% on average. Its competing phases and elements may have used one too. Put on one zero, their energies agreed within 0.13 meV per atom in nine of ten, but about one magnetic run in fifty ended in another state."}, "notes": ["A learned potential took the relaxation's first steps, and DFT finished it. No distortion of lower symmetry was looked for, except any that an order of spins or orbitals brings, so the crystal may be unstable against one.", "The hull is built from a list of measured and predicted phases of these elements, in the same method. Most of those were relaxed by a learned potential and then loosely by DFT, which in a few left the potential's cell as it was.", "In our tests the cohesive energies of 22 transition metals missed by 0.4 eV per atom on average, and a compound carries its elements' errors in proportion.", "The states at the Fermi level are averaged over about 0.1 eV.", "The formation energy is relative to distorted bcc Eu (antiferromagnetic in r²SCAN), fcc Cu and diamond Ge.", "Our list of phases has no other structure of this formula, so none was compared.", "r²SCAN puts Eu's filled 4f levels too high, which narrows the gap of a compound of divalent Eu or closes it, and its volume can be 5% too small. It also binds trivalent Eu too weakly, by about 0.6 eV for each Eu atom beyond its usual error, in our test against measurement.", "r²SCAN can choose the wrong magnetic order in a metal."], "structure": {"cell": {"a": 4.171, "c": 10.149}, "sites": [["Eu", "2a", 0, 0, 0], ["Cu", "4d", 0, 0.5, 0.25], ["Ge", "4e", 0, 0, 0.3758]], "relaxed_in": "r²SCAN", "before_relaxation": {"source": "a calculated one from the Materials Project", "space_group": "I4/mmm", "cell": {"a": 4.167, "c": 10.176}, "sites": [["Eu", "2a", 0, 0, 0], ["Cu", "4d", 0, 0.5, 0.25], ["Ge", "4e", 0, 0, 0.3759]]}}, "values": {"formation_energy_eV_per_atom": -0.481, "energy_above_hull_meV_per_atom": 0, "cohesive_energy_eV_per_atom": 4.03, "band_gap_eV": 0.0, "states_at_fermi_level_per_eV_per_atom": 0.5, "unenhanced_sommerfeld_coefficient_mJ_per_K2_per_mol_of_atoms": 1.18, "density_g_per_cm3": 7.98, "volume_Å3_per_atom": 17.66, "magnetic_order": "antiferromagnetic", "kind_of_order_is_decided_in_this_method": true, "net_moment_μB_per_formula_unit": 0.0, "dimensions_of_bonding": 3, "is_polar": false, "nearest_neighbours_Å": {"Cu–Ge": 2.45, "Eu–Ge": 3.21}, "neighbours": {"Eu": "8 Ge at 3.21 Å and 8 Cu at 3.28 Å [2 more Ge at 3.81 Å]", "Cu": "4 Ge at 2.45 Å, 4 Cu at 2.95 Å and 4 Eu at 3.28 Å", "Ge": "4 Cu at 2.45 Å, 1 Ge at 2.52 Å and 4 Eu at 3.21 Å [1 more Eu at 3.81 Å]"}, "lowest_mixture_of_other_formulas": [{"formula": "EuCuGe2", "space_group": "Cmcm", "share_of_atoms": 0.8, "formation_energy_eV_per_atom": -0.531, "structure_is_by_analogy": true}, {"formula": "Cu", "share_of_atoms": 0.2}], "energy_above_that_mixture_meV_per_atom": -57}, "measured": ["The measured magnetic order of its Eu atoms is antiferromagnetic, at 2 K, by magnetic susceptibility and Mössbauer spectroscopy, on single crystals (Wang et al., Solid State Communications, 2010).", "A real order can be non-collinear, or repeat over a longer distance than any of the few arrangements that are calculated."], "repeats": [{"of": "relaxation and ground state", "report": ["VASP relaxed EuCu₂Ge₂ again in r²SCAN, from our DFT code's structure but with its own starting spins, with VASP's own PAW files and energies of the elements. Our DFT code's values are in brackets.", "It has space group I4/mmm, with a = 4.165 Å (4.171 Å), c = 10.135 Å (10.149 Å), and no atom shifted by more than 0.001 Å within the cell.", "Formation energy: −0.493 eV per atom (−0.481).", "Volume: 17.58 Å³ per atom (17.66).", "Gap: 0.00 eV (0.00).", "Net moment: 0.00 μB per formula unit (0.00).", "Largest site moment: 6.71 μB (6.73).", "Magnetism: antiferromagnetic, with no net moment. Spins are opposed in half of the Eu–Eu pairs at 4.16 Å and in half at 5.86 Å. The spins form alternating (101) layers, 3.9 Å apart. The moments within atomic spheres, whose radii are about 0.4 of each atom's shortest bond and so grow with it, are Eu ±6.71 μB.", "This is the lowest state found from four collinear starts. On the structure relaxed from parallel spins, rougher runs with fewer k-points give the states these energies in meV per Eu, by the share of Eu–Eu pairs that are opposed: this order (half at 4.16 Å and 2/3 at 5.88 Å), −10.3; all at 4.16 Å and 1/3 at 5.88 Å, −7.0; parallel, 0; none at 4.16 Å and 2/3 at 5.88 Å, +1.3. With each relaxed and with the full k-points, this state lies 14.8 meV per Eu below parallel spins."], "run_times": {"this_calculation": ["The learned potential PET-OMat, finite-difference Hessian to precondition DFT's relaxation, 3 runs: from 7 s (5 atoms) to 9 s (10 atoms) on 4 vCPUs (Intel Xeon), summing to 24 s."]}}], "notes_on_the_results": {"notes": ["The relaxed crystal is itself among the listed phases, one from the Materials Project, and the Materials Project or the COD lists a sample in its space group."]}, "run_times": {"relaxation_and_ground_state": ["Our DFT code, r²SCAN single point, 9 runs (spin-polarised): from 9 s (5 atoms, 128 k-points) to 22 s (10 atoms, 216 k-points, light settings) on 4 vCPUs (AMD EPYC), summing to 2.1 min.", "Our DFT code, r²SCAN single point, 2 runs (10 atoms, spin-polarised): 11 s (256 k-points, light settings) and 21 s (576 k-points) on 16 vCPUs (AMD EPYC).", "Our DFT code, r²SCAN relaxation, 2 runs (5 atoms, spin-polarised): 8 s (512 k-points, 5 steps) and 9 s (972 k-points, 4 steps) on 16 vCPUs (AMD EPYC).", "Our DFT code, r²SCAN single point with band energies (10 atoms, 576 k-points, bands at 314 k-points, spin-polarised): 31 s on 16 vCPUs (AMD EPYC).", "Together these used 30 vCPU-minutes."]}}